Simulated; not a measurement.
{"material": "amorphous SiO₂/largely crystalline HfO₂ with an oxide layer of 75% Ta and 25% Zr", "family": "dipole layers between amorphous silica and largely crystalline hafnia", "design": {"dopant": "Zr", "codopant": "Ta", "share": 75}, "added_cations_1e14_per_cm2": {"Ta": 5.44, "Zr": 1.81}, "method": "Learned potentials made this structure. NEP89 quenched the two films, and PET-MAD relaxed them, and then, with every mass set to 25 u, melted the middle of the stack at 5000 K, held it at 3200 K for 4.5 ps, cooled it to 1400 K in 9 ps and then to 100 K, and relaxed it. r²SCAN at 500 eV (PAW, Γ point, dipole correction) then relaxed it for up to 12 steps, towards 0.12 eV/Å. Atoms tagged 0 stayed where the potentials put them, and those tagged 2 moved as one body. The undoped stacks' and crystalline oxides' values were calculated beforehand in the DFT code, with the same PAW files. A threshold shift is the vacuum step of a blank, which is the same stack with a layer of HfO₂, less this stack's.", "check_against_measurements": "This method missed its check: for six elements, differences between mean shifts were 0.32 V off, where 0.25 was allowed and predicting no change gives 0.44. That supports a large change's direction, and not its size. The other quantities are unchecked. No measured shift was compared for Zr.", "limits": "There is no silicon channel, gate metal or fixed charge, and the layer was put at the interface by hand. The potentials have no explicit long-range electrostatics. PET-MAD's energies favour large dipoles more than r²SCAN's do, so it probably exaggerates differences between layers. The slab's free faces can set its gap. The melt's height is fixed by an assumed volume for each oxide, which the added thickness mostly repeats.", "note": "This is one small glass. Its step scatters from glass to glass by 0.6 to 1.2 V, depending on the layer, so only the mean of many is a prediction. A state's shares are as the DFT code divides it among the atoms, and another division would give other shares.", "zero_of_the_shifts": "The blank only adds HfO₂ to HfO₂, which should shift nothing, yet its vacuum step lies 0.26 ± 0.05 V from that of the stack with no layer, for an unknown cause. So the zero of these shifts is unsure by about that much, and those from the blank were mostly more negative than the measured ones. This layer's mean shift is negative from the blank and positive from the stack with no layer, so the calculation doesn't show which way it moves a threshold.", "threshold_shift_of_all_cells_V": {"mean": -0.092, "standard_error": 0.071, "cells": 126, "mean_from_the_stack_with_no_layer": 0.18}, "r2SCAN": {"vacuum_step_hafnia_less_silica_eV": -0.234, "slab_gap_eV": 3.888, "highest_filled_state_shares": {"O": 0.95, "Si": 0.0, "Hf": 0.03, "Ta": 0.02, "Zr": 0.0}, "lowest_empty_state_shares": {"O": 0.61, "Si": 0.38, "Hf": 0.0, "Ta": 0.0, "Zr": 0.01}, "threshold_shift_V": -1.354, "largest_force_left_eV_per_angstrom": 0.042, "dopants": {"Ta": {"effective_coordination_number": 4.81, "oxygen_bond_angstrom": 1.936, "share_of_its_oxygens_on_Si": 0.0, "share_of_its_oxygens_on_Hf": 0.69}, "Zr": {"effective_coordination_number": 4.38, "oxygen_bond_angstrom": 2.02, "share_of_its_oxygens_on_Si": 0.44, "share_of_its_oxygens_on_Hf": 0.0}}, "Si_O_Si_bridges": 46, "oxygens_on_one_Si": 4, "O_O_bonds": 0}, "structure_from_the_learned_potentials": {"cell_angstrom": [10.5, 10.5, 30.0], "elements": "O Si O O Si O O O O O O O Si Si O O Si Si O O Si O O O O O O Si Si O Si Si O Si Si Si O Si O O O Si Si O O O O O Si Si O O Si Si O O O O O O Si O O O O Si O O O O Si O O O O Hf O O Hf O O O O O O O Hf O O O O O O Hf O O O O Hf O O O Hf Hf O O Hf Hf O O O O O O O O Hf O Hf O Hf Hf O Hf O Hf O Hf O Hf Hf O Hf O O Hf O Hf Hf O O Hf O Hf O Ta O O O Ta Ta Ta O O O O O O O Zr O Ta Ta Zr O O O O O O O", "tags": "111010100010011100000100100111111011000101011111000100100001010010110010122222112211112221212122112212111122211111121222122221212111212122211211111111111111111111111111111", "positions_angstrom": [[2.94, 4.892, 13.184], [1.915, 8.187, 12.028], [0.23, 0.954, 10.425], [10.174, 3.996, 5.413], [5.392, 1.676, 11.86], [6.128, 1.006, 5.891], [5.426, 1.637, 10.224], [4.032, 7.667, 8.514], [0.287, 7.834, 7.729], [8.171, 8.088, 8.078], [4.789, 0.313, 12.508], [9.475, 1.37, 5.804], [5.433, 10.312, 6.785], [2.865, 3.819, 9.506], [9.905, 8.813, 10.048], [8.848, 10.359, 11.85], [9.619, 8.668, 8.478], [2.504, 10.096, 7.046], [2.319, 4.42, 5.791], [2.261, 8.677, 6.244], [0.765, 8.012, 6.184], [6.863, 6.88, 10.173], [1.303, 0.606, 6.674], [10.314, 9.224, 5.573], [9.352, 9.356, 18.996], [5.412, 8.695, 6.467], [7.575, 3.194, 5.715], [1.591, 5.629, 13.736], [4.626, 9.268, 12.036], [3.496, 4.675, 10.646], [6.466, 6.81, 11.766], [8.251, 1.33, 11.517], [10.232, 3.911, 9.957], [4.936, 7.294, 7.21], [4.135, 4.565, 12.165], [0.377, 2.586, 10.821], [6.409, 2.52, 8.017], [6.594, 1.3, 9.078], [6.242, 6.45, 7.657], [1.844, 2.687, 9.712], [8.523, 5.543, 8.637], [10.252, 10.04, 11.078], [10.264, 0.127, 6.458], [7.958, 1.281, 9.895], [9.321, 2.486, 11.867], [3.316, 8.61, 12.73], [5.332, 5.659, 12.102], [5.888, 8.266, 12.251], [9.132, 2.937, 6.121], [0.816, 5.0, 6.045], [6.099, 10.469, 8.268], [2.251, 7.856, 10.454], [6.217, 2.586, 6.392], [9.75, 4.507, 8.51], [1.278, 6.878, 12.719], [9.269, 3.171, 7.725], [0.504, 5.069, 7.643], [4.152, 6.164, 6.333], [0.719, 6.55, 5.481], [4.379, 9.372, 10.437], [3.755, 4.588, 6.564], [1.498, 2.482, 15.071], [2.544, 9.824, 8.639], [3.454, 4.271, 8.128], [0.87, 9.415, 12.064], [7.463, 6.754, 8.65], [4.656, 3.038, 12.351], [6.932, 1.694, 12.361], [3.888, 0.28, 6.644], [4.923, 3.544, 6.065], [3.276, 8.675, 9.505], [9.679, 10.195, 7.92], [1.399, 0.721, 20.682], [2.844, 2.515, 22.567], [0.119, 2.507, 22.762], [4.249, 7.756, 23.057], [2.877, 0.758, 24.518], [8.128, 0.758, 24.519], [2.967, 5.922, 16.848], [3.97, 9.504, 18.806], [0.112, 6.003, 22.766], [8.123, 4.257, 24.533], [1.467, 4.338, 20.336], [6.834, 7.699, 20.642], [3.889, 2.562, 19.017], [6.059, 4.08, 17.44], [9.496, 4.254, 23.058], [2.873, 4.255, 24.528], [0.438, 0.752, 24.577], [4.065, 5.972, 18.831], [2.836, 6.001, 22.57], [4.769, 5.881, 15.923], [8.086, 6.001, 22.572], [8.016, 5.949, 20.434], [8.095, 2.517, 22.572], [0.119, 9.501, 22.758], [6.299, 2.161, 19.601], [4.039, 7.782, 20.873], [1.586, 2.506, 24.15], [8.125, 7.754, 24.523], [1.523, 7.705, 20.519], [5.684, 7.761, 24.587], [5.43, 7.909, 19.179], [0.012, 0.587, 19.085], [0.437, 3.939, 17.094], [9.392, 4.301, 20.973], [4.249, 4.258, 23.057], [6.837, 2.509, 24.154], [5.365, 9.506, 22.766], [6.165, 1.143, 16.97], [9.067, 0.802, 20.841], [8.567, 10.215, 16.09], [9.32, 7.713, 20.908], [3.962, 4.294, 20.936], [6.143, 7.723, 17.336], [0.434, 7.755, 24.582], [5.39, 4.099, 19.35], [5.688, 0.758, 24.58], [9.5, 7.752, 23.054], [5.682, 4.257, 24.586], [8.01, 9.372, 20.482], [4.254, 0.759, 23.054], [2.873, 7.754, 24.525], [6.832, 6.006, 24.158], [5.37, 2.51, 22.764], [8.094, 2.671, 20.332], [5.362, 6.009, 22.771], [2.744, 9.54, 20.501], [2.843, 9.505, 22.569], [2.701, 6.01, 20.368], [0.163, 7.767, 19.005], [9.464, 6.125, 18.897], [1.585, 9.502, 24.15], [1.052, 2.42, 18.878], [8.095, 9.505, 22.57], [2.539, 2.475, 20.486], [0.431, 4.253, 24.584], [9.506, 0.754, 23.052], [6.835, 9.506, 24.152], [3.968, 0.728, 20.868], [6.574, 5.942, 18.94], [1.581, 6.001, 24.154], [7.836, 5.864, 15.62], [5.018, 0.842, 18.635], [8.812, 3.714, 18.736], [7.993, 1.378, 16.651], [0.528, 0.622, 17.017], [6.379, 9.861, 19.402], [3.135, 0.859, 17.187], [0.05, 4.428, 18.848], [6.366, 5.871, 16.845], [2.276, 9.541, 17.033], [10.259, 0.561, 14.119], [7.79, 6.458, 12.627], [8.709, 1.384, 18.382], [0.066, 4.914, 13.806], [1.447, 9.565, 18.877], [1.143, 2.83, 12.229], [9.681, 8.125, 14.471], [9.022, 6.323, 14.14], [1.455, 6.069, 18.473], [10.328, 9.663, 15.39], [1.859, 2.465, 16.878], [10.401, 2.532, 13.88], [8.732, 2.508, 15.329], [6.823, 4.28, 20.786], [3.181, 7.95, 16.951], [1.78, 9.676, 15.223], [3.05, 3.857, 16.918], [0.439, 8.461, 16.983], [1.853, 6.095, 15.23]]}, "structure_after_r2SCAN": {"cell_angstrom": [10.5, 10.5, 30.0], "elements": "O Si O O Si O O O O O O O Si Si O O Si Si O O Si O O O O O O Si Si O Si Si O Si Si Si O Si O O O Si Si O O O O O Si Si O O Si Si O O O O O O Si O O O O Si O O O O Si O O O O Hf O O Hf O O O O O O O Hf O O O O O O Hf O O O O Hf O O O Hf Hf O O Hf Hf O O O O O O O O Hf O Hf O Hf Hf O Hf O Hf O Hf O Hf Hf O Hf O O Hf O Hf Hf O O Hf O Hf O Ta O O O Ta Ta Ta O O O O O O O Zr O Ta Ta Zr O O O O O O O", "tags": "111010100010011100000100100111111011000101011111000100100001010010110010122222112211112221212122112212111122211111121222122221212111212122211211111111111111111111111111111", "positions_angstrom": [[3.17, 5.068, 13.115], [2.004, 8.262, 11.996], [0.306, 0.997, 10.355], [10.174, 3.996, 5.413], [5.504, 1.689, 11.892], [6.128, 1.006, 5.891], [5.46, 1.649, 10.25], [4.032, 7.667, 8.514], [0.287, 7.834, 7.729], [8.171, 8.088, 8.078], [4.916, 0.31, 12.517], [9.475, 1.37, 5.804], [5.433, 10.312, 6.785], [2.974, 3.792, 9.532], [9.945, 8.841, 10.042], [8.959, 10.42, 11.843], [9.619, 8.668, 8.478], [2.504, 10.096, 7.046], [2.319, 4.42, 5.791], [2.261, 8.677, 6.244], [0.765, 8.012, 6.184], [6.899, 6.924, 10.159], [1.303, 0.606, 6.674], [10.314, 9.224, 5.573], [10.065, 9.906, 18.808], [5.412, 8.695, 6.467], [7.575, 3.194, 5.715], [1.891, 5.818, 13.764], [4.724, 9.278, 12.029], [3.733, 4.586, 10.635], [6.639, 6.856, 11.771], [8.366, 1.39, 11.494], [10.262, 3.956, 9.934], [4.936, 7.294, 7.21], [4.361, 4.584, 12.163], [0.438, 2.637, 10.752], [6.409, 2.52, 8.017], [6.594, 1.3, 9.078], [6.242, 6.45, 7.657], [1.877, 2.722, 9.624], [8.523, 5.543, 8.637], [10.334, 10.097, 11.032], [10.264, 0.127, 6.458], [7.977, 1.291, 9.881], [9.458, 2.536, 11.806], [3.409, 8.619, 12.712], [5.599, 5.625, 12.101], [5.982, 8.279, 12.24], [9.132, 2.937, 6.121], [0.816, 5.0, 6.045], [6.099, 10.469, 8.268], [2.31, 7.855, 10.446], [6.217, 2.586, 6.392], [9.75, 4.507, 8.51], [1.324, 6.984, 12.716], [9.269, 3.171, 7.725], [0.504, 5.069, 7.643], [4.152, 6.164, 6.333], [0.719, 6.55, 5.481], [4.427, 9.387, 10.433], [3.755, 4.588, 6.564], [1.972, 2.896, 14.902], [2.544, 9.824, 8.639], [3.454, 4.271, 8.128], [0.999, 9.51, 11.984], [7.463, 6.754, 8.65], [4.79, 3.045, 12.429], [7.052, 1.738, 12.346], [3.888, 0.28, 6.644], [4.923, 3.544, 6.065], [3.316, 8.697, 9.504], [9.679, 10.195, 7.92], [2.169, 1.253, 20.469], [3.642, 3.076, 22.351], [0.917, 3.068, 22.546], [5.046, 8.317, 22.841], [3.675, 1.319, 24.302], [8.926, 1.32, 24.302], [3.59, 6.473, 16.656], [4.695, 10.018, 18.633], [0.91, 6.564, 22.55], [8.92, 4.818, 24.317], [2.21, 4.881, 20.141], [7.613, 8.245, 20.427], [4.562, 3.131, 18.798], [6.656, 4.616, 17.229], [10.293, 4.815, 22.842], [3.67, 4.816, 24.312], [1.236, 1.313, 24.361], [4.742, 6.496, 18.57], [3.634, 6.562, 22.354], [5.359, 6.439, 15.691], [8.884, 6.562, 22.356], [8.733, 6.484, 20.219], [8.893, 3.078, 22.356], [0.917, 10.062, 22.542], [6.998, 2.719, 19.422], [4.812, 8.302, 20.658], [2.384, 3.067, 23.934], [8.923, 8.315, 24.307], [2.29, 8.258, 20.342], [6.482, 8.322, 24.371], [6.177, 8.489, 18.998], [0.72, 1.127, 18.903], [1.052, 4.451, 16.934], [10.173, 4.844, 20.739], [5.046, 4.819, 22.841], [7.635, 3.07, 23.938], [6.163, 10.067, 22.549], [6.738, 1.61, 16.837], [9.838, 1.356, 20.649], [9.1, 10.577, 16.061], [10.097, 8.27, 20.696], [4.716, 4.867, 20.725], [6.784, 8.261, 17.124], [1.232, 8.316, 24.366], [6.112, 4.635, 19.168], [6.486, 1.319, 24.364], [10.298, 8.313, 22.838], [6.479, 4.818, 24.37], [8.752, 9.934, 20.291], [5.052, 1.32, 22.837], [3.671, 8.315, 24.309], [7.63, 6.568, 23.941], [6.168, 3.071, 22.548], [8.815, 3.212, 20.129], [6.16, 6.57, 22.555], [3.468, 10.067, 20.284], [3.641, 10.066, 22.353], [3.45, 6.553, 20.163], [0.863, 8.304, 18.88], [10.157, 6.682, 18.694], [2.383, 10.063, 23.934], [1.735, 2.967, 18.699], [8.893, 10.066, 22.354], [3.249, 3.034, 20.287], [1.229, 4.814, 24.368], [10.303, 1.315, 22.836], [7.633, 10.067, 23.936], [4.74, 1.278, 20.632], [7.256, 6.479, 18.744], [2.379, 6.562, 23.938], [8.418, 6.301, 15.458], [5.666, 1.376, 18.547], [9.459, 4.301, 18.552], [8.559, 1.773, 16.573], [1.114, 1.123, 16.858], [7.109, 10.415, 19.239], [3.72, 1.381, 16.98], [0.73, 4.982, 18.69], [6.942, 6.402, 16.653], [2.84, 10.11, 16.762], [10.643, 0.84, 13.973], [8.052, 6.639, 12.526], [9.367, 1.929, 18.255], [0.408, 5.079, 13.889], [2.14, 10.08, 18.663], [1.307, 3.024, 12.062], [10.085, 8.472, 14.338], [9.484, 6.663, 13.899], [2.134, 6.606, 18.307], [10.775, 9.964, 15.272], [2.46, 3.004, 16.683], [10.793, 2.789, 13.817], [9.172, 2.862, 15.191], [7.572, 4.828, 20.599], [3.76, 8.519, 16.696], [2.228, 10.137, 14.994], [3.658, 4.382, 16.623], [1.009, 8.935, 16.82], [2.304, 6.492, 15.132]]}, "run_times": ["melt and quench of 2 cells with the learned potential PET-MAD, 64 runs (171 atoms): 2,105 to 7,622 s each on 4 vCPUs (AMD EPYC, Intel Xeon).", "r²SCAN relaxation, 127 runs (171 atoms): 131 to 678 s each on 16 vCPUs (AMD EPYC, Intel Xeon).", "HSE06 single point, 4 runs (171 atoms): 549 to 724 s each on 16 vCPUs (AMD EPYC)."]}